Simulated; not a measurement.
{"material": "amorphous Ti₆₀Ta₃₅Al₅ oxide", "family": "amorphous high-κ oxides", "design": {"base": "Ti", "second": "Ta", "second_percent": 35, "third": "Al", "third_percent": 5, "fourth": null, "fourth_percent": 0, "nitrogen": 0}, "nominal_atomic_percent": {"Al": 1.59, "O": 68.25, "Ta": 11.11, "Ti": 19.05}, "method": "One cell of this glass, which learned potentials quenched from the melt and DFT then relaxed. One cell's values scatter about the glass's. Springs kept the hot anions from pairing. So fast a quench leaves more disorder than a real glass has, and the composition may really crystallise or unmix. VASP then calculated the cells in r²SCAN+rVV10 at one k-point, without spin. A cell counts as relaxed if no force is over 0.15 eV/Å. A learned potential proposes how the ions follow a strain or a field, and directions in which it slides are pinned. That can leave one cell's modulus a fifth too high. The moduli are Voigt's averages, an upper bound. Neighbours are counted within 1.32 times the cation's usual distance to its three nearest anions, and their means are over the cations. The mean bond length averages each kind of bond's median. The formation energy is from the elements' crystals and molecules, whose runs had their own cutoff and k-meshes, with no correction. The electrons' responses are plain r²SCAN's. The spectrum is of independent electrons on a finer mesh, with the empty bands raised by HSE06's shift. Tauc's line is fitted where α is 30,000 to 200,000 per cm, and no gap is given where it ends well below the cells' lowest transitions. The index is at 633 nm, from ε∞ in a finite field, with that spectrum's dispersion.", "check_against_measurements": {"summary": "Against measurements on dense films and bulk glasses of oxides and oxynitrides, this method's mean error, and its root-mean-square error in a change, were: density 1% low and 5% (45 cases); Young's modulus 18% low and 21% (29 cases); index 1% high and 3% (34 cases); dielectric constant κ 3% low and 37% (76 cases); Tauc gap 13% low and 23% (31 cases, and 1 with no value). Over amorphous materials of all sorts, they were 1% high and 2% for 50 bond lengths, and 1% high and 13% for 53 coordination numbers. No formation energy or thermal conductivity was compared.", "properties": {"density": {"bar": "met", "least_change_taken_as_resolved": "12%"}, "Young's modulus": {"bar": "missed, with an error in a change of 21% (23% among films), against a bar of 11% and 64% for predicting no change", "least_change_taken_as_resolved": "26%"}, "refractive index": {"bar": "missed, with an error in a change of 4.1% among films, against a bar of 3.5% and 19% for predicting no change", "least_change_taken_as_resolved": "7%"}, "dielectric constant κ": {"bar": "missed, with an error in a change of 37% (45% among films), against a bar of 15% and 90% for predicting no change", "least_change_taken_as_resolved": "57%"}, "Tauc gap": {"bar": "missed, with an error in a change of 23%, against a bar of 9% and 39% for predicting no change", "least_change_taken_as_resolved": "26%"}, "mean bond length": {"bar": "missed, with an error in a change of 2.7% among films, against a bar of 2% and 22% for predicting no change", "least_change_taken_as_resolved": "4%"}, "mean coordination number": {"bar": "missed, with an error in a change of 13% (15% among films), against a bar of 10% and 69% for predicting no change", "least_change_taken_as_resolved": "17%"}}}, "atoms_in_the_cell": {"Al": 2, "O": 71, "Ta": 12, "Ti": 19}, "density_g_per_cm3": 5.741, "youngs_modulus_gpa": 109.093, "mean_coordination": 5.758, "mean_bond_length_angstrom": 1.965, "formation_energy_ev_per_atom": -3.176, "bulk_modulus_gpa": 92.828, "shear_modulus_gpa": 41.826, "failures": [], "structure_from_the_learned_potential": {"cubic_cell_side_angstrom": 10.722, "positions_angstrom": {"Al": [[8.353, 5.775, 7.33], [7.462, 1.05, 2.647]], "O": [[9.512, 0.788, 9.66], [9.039, 0.779, 3.464], [9.591, 9.161, 4.99], [9.121, 3.713, 10.464], [6.963, 9.088, 5.451], [9.238, 4.248, 6.957], [7.659, 10.575, 7.179], [0.238, 6.087, 7.27], [6.381, 7.775, 3.255], [6.306, 8.077, 0.668], [3.194, 0.837, 1.843], [0.628, 3.097, 5.426], [3.917, 3.166, 0.731], [7.446, 2.025, 8.636], [4.48, 4.281, 4.322], [6.166, 6.567, 9.545], [3.222, 10.333, 10.475], [2.818, 2.397, 6.358], [2.698, 7.661, 2.288], [5.12, 5.851, 1.877], [0.212, 2.787, 8.398], [6.347, 4.017, 10.289], [10.297, 5.685, 4.654], [2.218, 4.782, 6.078], [8.998, 1.865, 6.02], [4.38, 8.728, 8.001], [8.75, 7.051, 6.189], [1.948, 4.667, 8.463], [0.478, 9.032, 10.088], [8.828, 7.186, 3.082], [5.113, 0.756, 7.541], [6.542, 2.768, 2.574], [3.65, 8.052, 0.011], [4.382, 3.334, 8.544], [1.06, 3.415, 0.308], [4.083, 5.483, 9.899], [8.156, 9.748, 0.124], [4.507, 9.559, 2.656], [9.661, 9.386, 1.95], [10.634, 8.58, 7.067], [8.658, 7.364, 0.368], [7.187, 5.28, 4.192], [10.396, 5.411, 1.818], [2.527, 10.64, 7.981], [2.136, 5.238, 3.551], [9.04, 8.821, 8.718], [3.796, 1.963, 4.153], [6.947, 4.702, 7.523], [7.974, 5.049, 1.578], [1.955, 7.249, 5.806], [7.885, 1.545, 0.896], [0.682, 0.737, 3.942], [7.17, 10.005, 2.534], [4.254, 6.955, 4.513], [2.388, 5.376, 0.825], [0.199, 1.087, 0.897], [0.803, 8.155, 3.909], [1.39, 9.923, 2.167], [6.312, 2.725, 5.836], [4.657, 9.826, 5.498], [9.302, 3.452, 3.53], [6.972, 8.059, 7.617], [6.21, 0.795, 4.029], [1.952, 7.59, 8.519], [4.376, 5.881, 7.4], [6.409, 9.806, 9.224], [1.655, 2.941, 2.95], [8.794, 6.404, 8.909], [2.68, 1.997, 9.602], [5.635, 1.104, 10.59], [0.215, 6.167, 10.104]], "Ta": [[3.474, 1.567, 7.825], [7.732, 2.831, 7.008], [7.816, 8.327, 1.972], [3.123, 9.337, 1.506], [7.361, 8.114, 9.611], [2.813, 4.036, 10.154], [10.668, 7.581, 8.856], [10.692, 7.328, 5.464], [8.592, 9.017, 6.721], [0.527, 4.107, 7.055], [5.784, 9.696, 7.041], [2.709, 3.484, 4.613]], "Ti": [[2.982, 9.129, 8.988], [7.306, 0.626, 9.954], [4.924, 6.758, 0.317], [9.915, 2.082, 4.445], [2.558, 7.005, 3.947], [5.507, 2.58, 4.156], [7.314, 3.467, 0.876], [2.669, 6.18, 7.294], [1.453, 1.157, 2.279], [5.801, 9.649, 4.048], [8.841, 5.334, 3.397], [10.387, 2.422, 10.117], [5.606, 6.091, 3.613], [9.395, 5.623, 0.204], [1.282, 4.608, 1.925], [10.026, 10.204, 0.168], [10.532, 9.784, 3.493], [5.429, 4.833, 8.664], [3.941, 1.417, 0.246]]}}, "structure_relaxed_by_dft": {"cubic_cell_side_angstrom": 10.73, "positions_angstrom": {"Al": [[8.37, 5.771, 7.336], [7.459, 1.055, 2.65]], "O": [[9.506, 0.782, 9.677], [9.045, 0.793, 3.452], [9.616, 9.174, 4.997], [9.126, 3.705, 10.463], [7.001, 9.135, 5.461], [9.26, 4.251, 6.97], [7.677, 10.59, 7.23], [0.248, 6.093, 7.274], [6.38, 7.78, 3.279], [6.3, 8.077, 0.688], [3.196, 0.84, 1.843], [0.629, 3.122, 5.394], [3.919, 3.174, 0.732], [7.459, 2.042, 8.64], [4.484, 4.283, 4.312], [6.155, 6.578, 9.558], [3.276, 10.343, 10.474], [2.77, 2.42, 6.393], [2.713, 7.669, 2.296], [5.136, 5.851, 1.894], [0.216, 2.794, 8.409], [6.356, 4.03, 10.279], [10.298, 5.687, 4.667], [2.231, 4.802, 6.081], [8.993, 1.885, 5.999], [4.384, 8.732, 8.004], [8.756, 7.065, 6.212], [1.962, 4.678, 8.471], [0.475, 9.041, 10.109], [8.829, 7.185, 3.08], [5.114, 0.755, 7.532], [6.544, 2.77, 2.57], [3.634, 8.047, 0.004], [4.402, 3.321, 8.526], [1.054, 3.429, 0.309], [4.093, 5.465, 9.92], [8.158, 9.751, 0.132], [4.515, 9.567, 2.644], [9.667, 9.377, 1.953], [10.642, 8.581, 7.081], [8.652, 7.359, 0.375], [7.21, 5.291, 4.194], [10.39, 5.432, 1.817], [2.517, 10.649, 7.988], [2.135, 5.246, 3.555], [9.049, 8.804, 8.74], [3.771, 1.962, 4.18], [6.955, 4.712, 7.521], [7.976, 5.034, 1.561], [1.949, 7.265, 5.806], [7.904, 1.539, 0.904], [0.691, 0.726, 3.947], [7.179, 10.015, 2.544], [4.259, 6.955, 4.526], [2.387, 5.385, 0.837], [0.209, 1.093, 0.882], [0.798, 8.159, 3.898], [1.385, 9.937, 2.152], [6.307, 2.733, 5.826], [4.663, 9.796, 5.5], [9.327, 3.457, 3.499], [6.967, 8.078, 7.626], [6.189, 0.794, 4.017], [1.952, 7.603, 8.523], [4.387, 5.89, 7.414], [6.409, 9.806, 9.247], [1.648, 2.945, 2.942], [8.8, 6.393, 8.922], [2.686, 2.002, 9.622], [5.664, 1.133, 10.588], [0.222, 6.164, 10.125]], "Ta": [[3.473, 1.571, 7.836], [7.734, 2.849, 7.007], [7.808, 8.335, 1.979], [3.124, 9.348, 1.499], [7.357, 8.114, 9.628], [2.792, 4.039, 10.171], [10.684, 7.579, 8.873], [10.696, 7.342, 5.466], [8.607, 9.029, 6.74], [0.548, 4.111, 7.05], [5.801, 9.704, 7.053], [2.689, 3.488, 4.621]], "Ti": [[2.989, 9.146, 8.984], [7.331, 0.622, 9.949], [4.908, 6.757, 0.329], [9.922, 2.083, 4.43], [2.568, 7.018, 3.961], [5.497, 2.578, 4.154], [7.317, 3.456, 0.874], [2.686, 6.194, 7.306], [1.457, 1.164, 2.277], [5.805, 9.635, 4.053], [8.87, 5.337, 3.394], [10.388, 2.419, 10.117], [5.611, 6.071, 3.633], [9.384, 5.625, 0.186], [1.268, 4.63, 1.938], [10.035, 10.206, 0.193], [10.558, 9.781, 3.494], [5.441, 4.82, 8.693], [3.965, 1.42, 0.25]]}}, "run_times": ["melt and quench on the learned potential PET-MAD-S 1.6 (with VASP's single points, to correct its pressure), 6 runs (97 to 104 atoms): 6,521 to 12,531 s each on 4 vCPUs (AMD EPYC).", "r²SCAN+rVV10 relaxation in VASP, 6 runs (97 to 104 atoms): 453 to 2,421 s each on 16 vCPUs (AMD EPYC, Intel Xeon).", "r²SCAN response to a field in VASP, 4 runs (97 to 104 atoms): 1,641 to 2,781 s each on 16 vCPUs (AMD EPYC).", "r²SCAN+rVV10 force constants in VASP, 4 runs (97 to 104 atoms): 668 to 816 s each on 16 vCPUs (AMD EPYC, Intel Xeon).", "r²SCAN+rVV10 elastic constants in VASP, 6 runs (97 to 104 atoms): 1,071 to 1,735 s each on 16 vCPUs (AMD EPYC, Intel Xeon).", "HSE06 levels in VASP, 4 runs (97 to 104 atoms): 276 to 391 s each on 16 vCPUs (AMD EPYC).", "r²SCAN optical spectrum in VASP, 4 runs (97 to 104 atoms): 768 to 981 s each on 16 vCPUs (AMD EPYC)."]}